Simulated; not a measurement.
{"material": "amorphous Ga₃₈Bi₃₆Te₂₆ oxide", "family": "optical oxide films and glasses", "design": {"base": "Te", "second": "Ga", "second_percent": 38, "third": "Bi", "third_percent": 36, "fourth": null, "fourth_percent": 0}, "nominal_atomic_percent": {"Bi": 13.69, "Ga": 14.45, "O": 61.98, "Te": 9.89}, "method": "One cell of this glass, which learned potentials quenched from the melt and DFT then relaxed. One cell's values scatter about the glass's. Springs kept the hot anions from pairing. So fast a quench leaves more disorder than a real glass has, and the composition may really crystallise or unmix. VASP then calculated the cells in r²SCAN+rVV10 at one k-point, without spin. A learned potential proposes how the ions follow a strain or a field, and directions in which it slides are pinned. That can leave one cell's modulus a fifth too high. The moduli are Voigt's averages, an upper bound. Neighbours are counted within 1.32 times the cation's usual distance to its three nearest anions, and their means are over the cations. The mean bond length averages each kind of bond's median. The formation energy is from the elements' crystals and molecules, with no correction. The electrons' responses are plain r²SCAN's. The spectrum is of independent electrons on a finer mesh, with the empty bands raised by HSE06's shift. Tauc's line is fitted where α is 30,000 to 200,000 per cm, and no gap is given where it ends well below the cells' lowest transitions. The index is at 633 nm, from ε∞ in a finite field, with that spectrum's dispersion.", "check_against_measurements": {"summary": "Against measurements on dense films and bulk glasses of oxides and oxynitrides, this method's mean error, and its root-mean-square error in a change, were: density 1% low and 5% (45 cases); Young's modulus 18% low and 21% (29 cases); index 1% high and 3% (34 cases); dielectric constant κ 3% low and 37% (76 cases); Tauc gap 13% low and 23% (31 cases, and 1 with no value). Over amorphous materials of all sorts, they were 1% high and 2% for 50 bond lengths, and 1% high and 13% for 53 coordination numbers. No formation energy or thermal conductivity was compared.", "properties": {"density": {"bar": "met", "least_change_taken_as_resolved": "12%"}, "Young's modulus": {"bar": "missed, with an error in a change of 21% (23% among films), against a bar of 11% and 64% for predicting no change", "least_change_taken_as_resolved": "26%"}, "refractive index": {"bar": "missed, with an error in a change of 4.1% among films, against a bar of 3.5% and 19% for predicting no change", "least_change_taken_as_resolved": "7%"}, "dielectric constant κ": {"bar": "missed, with an error in a change of 37% (45% among films), against a bar of 15% and 90% for predicting no change", "least_change_taken_as_resolved": "57%"}, "Tauc gap": {"bar": "missed, with an error in a change of 23%, against a bar of 9% and 39% for predicting no change", "least_change_taken_as_resolved": "26%"}, "mean bond length": {"bar": "missed, with an error in a change of 2.7% among films, against a bar of 2% and 22% for predicting no change", "least_change_taken_as_resolved": "4%"}, "mean coordination number": {"bar": "missed, with an error in a change of 13% (15% among films), against a bar of 10% and 69% for predicting no change", "least_change_taken_as_resolved": "17%"}}}, "atoms_in_the_cell": {"Bi": 14, "Ga": 14, "O": 60, "Te": 9}, "density_g_per_cm3": 6.937, "youngs_modulus_gpa": 62.53, "mean_coordination": 4.757, "mean_bond_length_angstrom": 2.086, "formation_energy_ev_per_atom": -1.521, "bulk_modulus_gpa": 51.292, "shear_modulus_gpa": 24.109, "failures": [], "structure_from_the_learned_potential": {"cubic_cell_side_angstrom": 11.378, "positions_angstrom": {"Bi": [[6.338, 5.348, 1.419], [8.514, 5.847, 6.475], [9.178, 10.607, 1.409], [5.67, 8.138, 10.691], [0.417, 3.544, 0.104], [4.545, 7.71, 6.543], [3.479, 7.652, 3.221], [1.824, 6.51, 8.689], [7.818, 10.026, 8.094], [5.559, 4.501, 8.725], [0.745, 7.711, 5.228], [11.111, 11.196, 8.861], [0.122, 3.329, 6.145], [7.955, 2.052, 6.603]], "Ga": [[0.647, 4.934, 3.078], [2.134, 9.041, 10.94], [10.526, 8.406, 10.309], [5.499, 4.821, 4.931], [10.393, 1.877, 2.941], [0.296, 7.888, 1.941], [5.567, 11.231, 0.654], [2.292, 3.05, 8.897], [2.846, 6.046, 0.484], [2.325, 0.728, 10.877], [2.765, 5.03, 5.777], [1.268, 10.821, 2.206], [3.766, 2.056, 6.227], [4.994, 2.491, 11.143]], "O": [[11.226, 3.35, 2.289], [1.467, 6.651, 3.462], [2.806, 8.264, 5.334], [4.167, 0.732, 11.124], [5.593, 8.235, 4.206], [9.207, 3.75, 6.831], [6.528, 9.713, 0.409], [6.74, 2.818, 8.393], [0.139, 1.112, 6.983], [1.317, 4.542, 9.394], [10.998, 6.05, 1.689], [9.205, 1.108, 8.49], [10.944, 9.967, 7.083], [10.571, 8.917, 0.699], [4.04, 2.978, 9.503], [10.391, 5.358, 4.199], [3.513, 5.962, 7.393], [4.046, 6.032, 4.715], [3.396, 9.113, 7.78], [2.369, 11.24, 9.146], [1.786, 1.98, 0.944], [4.346, 3.781, 5.983], [6.517, 5.346, 6.351], [7.506, 8.377, 6.328], [3.904, 9.355, 10.547], [0.829, 8.821, 9.672], [3.411, 6.352, 10.17], [1.22, 1.962, 9.951], [9.4, 9.548, 9.438], [10.135, 7.968, 3.215], [5.884, 4.191, 10.979], [4.464, 1.525, 4.525], [1.131, 5.926, 6.377], [1.846, 7.645, 0.777], [1.66, 10.635, 0.41], [5.374, 11.108, 2.521], [6.253, 8.742, 8.792], [10.37, 6.649, 9.706], [6.308, 10.693, 5.111], [7.914, 3.044, 4.547], [2.26, 2.886, 7.057], [3.952, 0.367, 6.872], [6.542, 1.445, 0.338], [10.999, 1.844, 4.657], [5.885, 4.26, 3.282], [8.058, 6.661, 11.344], [1.231, 9.192, 2.987], [9.405, 0.495, 11.128], [6.954, 0.124, 9.518], [2.612, 0.513, 2.926], [7.804, 5.811, 8.698], [7.96, 6.819, 4.324], [10.97, 0.206, 2.246], [7.874, 3.737, 1.721], [1.885, 4.64, 1.216], [4.388, 2.741, 1.538], [8.705, 1.313, 2.554], [4.229, 6.198, 1.673], [1.621, 4.065, 4.531], [9.095, 0.088, 5.65]], "Te": [[2.834, 2.417, 2.518], [7.105, 2.474, 2.93], [4.075, 10.684, 8.564], [9.323, 6.268, 2.885], [10.942, 11.261, 5.603], [4.616, 10.995, 4.241], [8.058, 1.539, 10.106], [7.349, 8.842, 4.525], [8.924, 5.514, 10.184]]}}, "structure_relaxed_by_dft": {"cubic_cell_side_angstrom": 11.289, "positions_angstrom": {"Bi": [[6.252, 5.307, 1.402], [8.455, 6.05, 6.484], [9.022, 10.409, 1.493], [5.707, 8.017, 10.588], [0.383, 3.512, 0.072], [4.617, 7.574, 6.457], [3.474, 7.564, 3.219], [1.828, 6.52, 8.582], [7.738, 10.072, 7.959], [5.517, 4.478, 8.476], [0.736, 7.692, 5.21], [11.2, 10.999, 8.733], [0.095, 3.418, 6.112], [8.051, 2.125, 6.516]], "Ga": [[0.638, 4.891, 3.03], [2.166, 8.984, 10.873], [10.406, 8.324, 10.196], [5.675, 4.604, 4.892], [10.184, 1.892, 2.954], [0.272, 7.82, 1.931], [5.549, 11.08, 0.576], [2.281, 3.051, 8.805], [2.803, 6.005, 0.445], [2.328, 0.736, 10.79], [2.825, 4.944, 5.728], [1.2, 10.769, 2.211], [3.792, 2.006, 6.214], [4.998, 2.467, 10.994]], "O": [[11.119, 3.293, 2.279], [1.442, 6.6, 3.405], [2.8, 8.18, 5.312], [4.182, 0.712, 10.944], [5.572, 8.253, 4.151], [9.147, 3.94, 6.743], [6.601, 9.58, 0.463], [6.617, 2.724, 7.999], [0.07, 1.121, 6.943], [1.33, 4.541, 9.365], [10.857, 5.989, 1.643], [9.125, 1.009, 8.507], [0.11, 9.824, 6.888], [10.437, 8.878, 0.671], [4.041, 2.944, 9.361], [10.295, 5.315, 4.169], [3.545, 5.849, 7.365], [4.11, 5.959, 4.689], [3.404, 8.929, 7.806], [2.364, 11.088, 9.082], [1.753, 1.967, 0.933], [4.435, 3.726, 6.015], [6.432, 5.514, 6.339], [7.451, 8.399, 6.264], [3.964, 9.317, 10.594], [0.837, 8.748, 9.611], [3.418, 6.383, 10.072], [1.193, 1.931, 9.828], [9.414, 9.427, 9.118], [9.996, 7.913, 3.161], [5.899, 4.152, 10.865], [4.425, 1.499, 4.484], [1.164, 5.848, 6.327], [1.804, 7.589, 0.775], [1.633, 10.568, 0.423], [5.262, 10.987, 2.454], [6.227, 8.678, 8.673], [10.309, 6.553, 9.59], [6.283, 10.672, 5.018], [7.186, 3.207, 4.701], [2.274, 2.883, 6.966], [3.882, 0.27, 6.789], [6.535, 1.432, 0.407], [10.523, 1.943, 4.754], [5.539, 4.203, 3.107], [8.096, 6.824, 11.24], [1.169, 9.137, 3.006], [9.295, 0.468, 11.166], [6.869, 0.092, 9.578], [2.544, 0.546, 2.941], [7.704, 5.781, 8.696], [7.89, 6.769, 4.316], [10.792, 0.213, 2.304], [7.815, 3.683, 1.89], [1.854, 4.607, 1.22], [4.315, 2.665, 1.444], [8.456, 1.281, 2.842], [4.222, 6.205, 1.583], [1.615, 4.005, 4.489], [9.177, 10.865, 5.64]], "Te": [[2.806, 2.431, 2.482], [6.845, 2.423, 2.904], [4.066, 10.536, 8.484], [9.213, 6.205, 2.867], [10.998, 11.17, 5.513], [4.546, 10.891, 4.177], [8.039, 1.466, 10.096], [7.312, 8.89, 4.467], [8.834, 5.519, 10.171]]}}, "run_times": ["melt and quench on the learned potential PET-MAD-S 1.6 (with VASP's single points, to correct its pressure), 6 runs (97 to 100 atoms): 8,176 to 8,884 s each on 4 vCPUs (AMD EPYC).", "r²SCAN+rVV10 relaxation in VASP, 6 runs (97 to 100 atoms): 946 to 3,061 s each on 16 vCPUs (AMD EPYC, Intel Xeon).", "r²SCAN response to a field in VASP, 4 runs (100 atoms): 1,750 to 6,008 s each on 16 vCPUs (AMD EPYC).", "r²SCAN response to a field in VASP (again, by damped steps, as the Born charges had missed their sum rule), 3 runs (100 atoms): 2,500 to 3,603 s each on 16 vCPUs (AMD EPYC).", "r²SCAN+rVV10 force constants in VASP, 3 runs (100 atoms): 921 to 1,183 s each on 16 vCPUs (AMD EPYC).", "r²SCAN+rVV10 elastic constants in VASP, 6 runs (97 to 100 atoms): 1,399 to 3,470 s each on 16 vCPUs (AMD EPYC, Intel Xeon).", "HSE06 levels in VASP, 4 runs (100 atoms): 248 to 425 s each on 16 vCPUs (AMD EPYC, Intel Xeon).", "r²SCAN optical spectrum in VASP, 4 runs (100 atoms): 635 to 1,190 s each on 16 vCPUs (AMD EPYC).", "r²SCAN response to a field in VASP (again, by damped steps, as the Born charges had missed their sum rule), with no result: 3,967 s on 16 vCPUs (AMD EPYC)."]}